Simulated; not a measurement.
{"fragment": "NH2", "formula": "H2N", "face": "TiN(100)", "about": "Part of a network of reactions for the thermal atomic layer deposition of TiN on itself. The slab was cut from the crystal at rev-vdW-DF2's lattice (a = 4.230 Å), and is 6.4 Å thick, with its lowest 50% of atoms held and N and Ti outermost. In rev-vdW-DF2 it had the lowest surface energy of 6 endings with the film's own formula, of 6 low-index faces that aren't polar, each in its smallest cell. In rev-vdW-DF2's tests of this slab with Cl, CO and an adatom, a finer k-mesh than the energies' moved an energy of adsorption by up to 0.03 eV (1.4%), a wider cell (where the site was the same) by 0.010 eV (0.5%), and more held layers by 0.12 eV (6.2%), where the percentages are of those energies' mean size. Its low work function can bring the program's warning of density in the vacuum, but 7.5 Å more vacuum moved the energies of NH₃, NH₂ and Br by under 0.001 eV (0.1% of their binding). Vibrations are taken on a rigid slab, so by the reduced mass the stretch of a bond to one of its N, other than H's, can be a quarter or more too low.", "method": "Plane-wave PAW DFT. rev-vdW-DF2 made the structures and vibrations, from starts that learned potentials proposed, and r²SCAN+rVV10, optB88-vdW and RPBE are single points on those structures. optB88-vdW is close kin to rev-vdW-DF2, so their agreement shows little, and RPBE has no dispersion, so it binds large fragments too weakly. A star marks what is adsorbed. Each fragment is alone in its cell on a clean face, where a film that grows is crowded and rough. Energies are electronic, with no zero-point energy unless they say so. The slab is Ti48N48, with its lowest 48 atoms held, in a cell of 1.07 nm² by 22.5 Å, with a dipole correction. Its k-mesh is 2×2 shifted for structures and 3×3 for energies, which are extrapolated from a Gaussian smearing of 0.2 eV. Each energy had a search for lower electronic states. rev-vdW-DF2's also tested for a magnet, and the other methods have spin only where it found one. Free molecules and solids were relaxed in rev-vdW-DF2 too, in cells and meshes of their own, and each method has one cutoff for them and the slab. Atoms count as bonded within 1.22 times the sum of their covalent radii plus 0.1 Å, and hollows of different stacking aren't told apart. Wavenumbers are with the slab held still, so by the reduced mass the stretch of a bond to one of its atoms is too low, by up to about half where that atom is much the lighter.", "search": "The learned potential PET-MAD relaxed 32 starts, which were made by docking it at random sites. It then tried 16 changes to the lowest. Another learned potential relaxed 96 more starts. DFT relaxed 2 of the proposed structures.", "known_errors": ["Against 9 binding energies of H, O and small molecules on Ru, Rh and Ir, derived from measurements, the mean absolute error was 0.33 eV (29% of the mean size) in rev-vdW-DF2, 0.49 (43%) in r²SCAN+rVV10, 0.33 (29%) in optB88-vdW and 0.29 (25%) in RPBE. In rev-vdW-DF2, all of them were too strong. RPBE's error is mostly that of NH₃ and two alkanes, which it binds too weakly or not at all. In rev-vdW-DF2, 7 differences between them of over 0.2 eV (0.61 on average) were 25% off, and 100% had the right sign. So rev-vdW-DF2 missed our pass mark (0.2 eV and 25%, with differences under 50% off and 85% right in sign). Trends between faces are barely tested. No measured case had a halogen, a precursor or a large ligand, or was on Mo or a compound.", "A random 75 early fragments were searched again, about three times as hard and from another seed. In rev-vdW-DF2 that found a state over 0.1 eV lower (3% of a mean formation energy) in 6 of them, by at most 0.8 eV. The larger ones among them had had about 50 to 65 starts on PET-MAD, where later ones have 112."], "formation_energy_eV": {"reaction": "NH3(g) → NH2* + 0.5 H2(g)", "rev-vdW-DF2": -0.32, "r²SCAN+rVV10": -0.47, "optB88-vdW": -0.44, "RPBE": -0.01, "range": "0.46 eV, 148% of their mean size (0.15 eV without RPBE)", "signs": "too near zero to tell"}, "in_rev-vdW-DF2": {"bonded": "N to 1 Ti", "bonds_to_the_slab_Å": {"N1–Ti(s)": [1.95]}, "own_bonds_Å": {"N1–H2": 1.02, "N1–H3": 1.02}, "bader_charge_e": -0.53, "bader_charges_e": {"N1": -1.19, "H2": 0.33, "H3": 0.33}, "work_function_eV": {"clean": 3.17, "with_it": 3.23}, "d_band_centre_of_the_bonded_atoms_when_clean_eV": 0.79, "largest_move_of_a_slab_atom_Å": 0.33, "wavenumbers_cm-1": "121 162 239 368 503 509 1471 3402 3499", "poses_and_their_eV_above_it_on_the_structures_mesh": [["N to 1 Ti", 0.0], ["N to 2 Ti", 0.14]], "structure_Å": "N1 0.00 0.00 2.13; H2 -0.17 0.82 2.72; H3 0.16 -0.81 2.73; Ti(s) 0.00 -0.01 0.18"}, "run_times": ["a search for a fragment's poses with the learned potential PET-MAD (99 atoms): 153 s on 16 vCPUs (Intel Xeon).", "relaxations with a learned potential, and not DFT (99 atoms): 10 s on one shared H100.", "rev-vdW-DF2 relaxation of a slab, 3 runs (96 to 99 atoms): 56 to 153 s each on 16 vCPUs (AMD EPYC, Intel Xeon).", "rev-vdW-DF2 single point on a slab, with a search for lower electronic states, 3 runs (96 to 99 atoms): 50 to 340 s each on 16 vCPUs (AMD EPYC, Intel Xeon).", "r²SCAN+rVV10 single point on a slab, with a search for lower electronic states, 2 runs (96 to 99 atoms): 129 to 131 s each on 16 vCPUs (AMD EPYC).", "optB88-vdW single point on a slab, with a search for lower electronic states, 2 runs (96 to 99 atoms): 105 to 256 s each on 16 vCPUs (Intel Xeon).", "RPBE single point on a slab, with a search for lower electronic states, 2 runs (96 to 99 atoms): 47 to 57 s each on 16 vCPUs (AMD EPYC, Intel Xeon).", "rev-vdW-DF2 force constants of an adsorbate by finite differences in the DFT code (99 atoms): 537 s on 16 vCPUs (Intel Xeon)."]}